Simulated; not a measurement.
{"formula": "Ti2Pd2Ag2InAl", "space_group": "P-4m2", "property": "magnetic moments under pressure", "method": {"name": "r²SCAN, from cells of slightly less and more volume with the shape and atoms relaxed, at 0 K", "program": "dft", "known_error": "In our tests of r²SCAN on three strongly magnetic metals, the net moment's fall with pressure was within 12% of the measured one in two of them, but three times too small in YFe₂, and in 29 crystals whose d ln m/d ln V was 1 or more, another meta-GGA found no magnetic order in half, and typically differed by a factor of two in the rest."}, "caution": "The crystal's structure or ground state is in some doubt; see the notes after the results.", "values": {"log_moment_slope_with_log_volume": 17.6, "hydrostatic_bulk_modulus_GPa": 135}, "structure": {"cell": {"a": 4.417, "c": 6.718}, "sites": [["Ti", "1a", 0, 0, 0], ["Ti", "1c", 0.5, 0.5, 0.5], ["Pd", "2g", 0, 0.5, 0.2743], ["Ag", "2g", 0, 0.5, 0.7375], ["In", "1b", 0.5, 0.5, 0], ["Al", "1d", 0, 0, 0.5]], "relaxed_in": "r²SCAN", "starting_structure": "a calculated one from the Open Quantum Materials Database"}, "ground_state": {"method": "r²SCAN", "program": "dft", "energy_above_hull_meV_per_atom": 65, "magnetic_order": "antiferromagnetic", "kind_of_order_is_decided_in_this_method": false}, "notes_on_the_results": {"notes": ["With 2% less and more volume (steps of 0.02 in ln V), and the shape and atoms relaxed, in the same magnetic order, the pressure changes by +2.85 and −2.55 GPa, which is a bulk modulus of 135 GPa. Each 1% of volume changes a by 0.28% and c by 0.44%.", "The integral of the spin density's size, which is 0.09 μB per atom, changes by −38.39% when squeezed and by +31.96% when stretched, so d ln m/d ln V is 17.59.", "The remaining notes are on the crystal's structure and ground state.", "The magnetic order is undecided, since the lowest states are too close to rank with confidence. DFT often gives a metal weak moments that the real one lacks, so this one's may not be real."]}, "run_times": {"this_property": ["r²SCAN relaxation in a fixed cell, 10 runs (16 atoms, 320 k-points, spin-polarised): from 42 s (2 steps) to 3.8 min (3 steps) on 16 vCPUs, summing to 22 min."]}}